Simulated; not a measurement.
{"formula": "Ba2Pt6ZnAs", "space_group": "C2/m", "property": "plasma frequency and Fermi velocity", "method": {"name": "r²SCAN", "program": "The DFT code and BoltzTraP2 26.3.1", "known_error": "In our tests on 28 metals, its plasma frequencies missed the measured ones by 13% in the median and were mostly too high, most of all in the magnets Fe and FeSn, at 1.7 and 2.6 times the measured."}, "notes": ["BoltzTraP2 interpolated the bands from 2120 irreducible k-points. The sums over the Fermi surface are at 300 K, without spin–orbit coupling. The plasma frequency is Drude's, unscreened. All electrons are taken to have one mean free path λ, which isn't calculated. Correlations that make electrons heavier are left out."], "structure": {"cell": {"a": 12.292, "b": 5.654, "c": 8.241, "beta": 130.03}, "sites": [["Ba", "4i", 0.2632, 0, 0.8198], ["Pt", "4i", 0.2467, 0, 0.3715], ["Pt", "8j", 0.0318, 0.239, 0.296], ["Zn", "2a", 0, 0, 0], ["As", "2d", 0, 0.5, 0.5]], "relaxed_in": "r²SCAN", "starting_structure": "a calculated one from the Alexandria database"}, "values": {"plasma_frequency_eV": 3.05, "rms_fermi_velocity_1e5_m_per_s": 4.55, "resistivity_times_mean_free_path_1e-16_ohm_m2": 27.1, "lowest_plasma_frequency_eV": 1.85, "highest_plasma_frequency_eV": 3.59, "resistivity_times_mean_free_path_along_best_axis_1e-16_ohm_m2": 20.8, "resistivity_times_mean_free_path_along_worst_axis_1e-16_ohm_m2": 57.7}, "ground_state": {"method": "r²SCAN", "program": "dft", "energy_above_hull_meV_per_atom": 84, "magnetic_order": "none"}, "notes_on_the_results": {"notes": ["The plasma frequency is 3.59 eV along b, 3.40 at 10° from a and 1.85 at 10° from the normal to the ab plane, with a root mean square of 3.05. On their own k-mesh, these sums have 0.38 states per eV and atom at the Fermi level.", "The resistivity times λ is 20.8 × 10⁻¹⁶ Ω m² at 12° from a, 22.0 along b and 57.7 at 12° from the normal to the ab plane, with a harmonic mean of 27.1."]}, "run_times": {"this_property": ["r²SCAN single point with band energies, 8 runs (10 atoms, 200 k-points): from 17 s (bands at 280 k-points) to 37 s (bands at 1,060 k-points) on 16 vCPUs, summing to 3.2 min.", "BoltzTraP2, band interpolation and Boltzmann transport, 4 runs (10 atoms, 3 bands): from 4 s (106 irreducible k-points) to 18 s (2,120 irreducible k-points) on 4 vCPUs (AMD EPYC), summing to 33 s.", "Together these used 54 vCPU-minutes."]}}